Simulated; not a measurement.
{"material": "amorphous SiO₂/largely crystalline HfO₂ with an oxide layer of 50% Sn and 50% Ti, at 10.9×10¹⁴ cations/cm²", "family": "thinner and thicker dipole layers between amorphous silica and largely crystalline hafnia", "design": {"dopant": "Ti", "codopant": "Sn", "share": 50, "cations": 12}, "added_cations_1e14_per_cm2": {"Sn": 5.44, "Ti": 5.44}, "method": "Learned potentials made this structure. NEP89 quenched the two films, and PET-MAD relaxed them, and then, with every mass set to 25 u, melted the middle of the stack at 5000 K, held it at 3200 K for 4.5 ps, cooled it to 1400 K in 9 ps and then to 100 K, and relaxed it. r²SCAN at 500 eV (PAW, Γ point, dipole correction) then relaxed it for up to 12 steps, towards 0.12 eV/Å. Atoms tagged 0 stayed where the potentials put them, and those tagged 2 moved as one body. The undoped stacks' and crystalline oxides' values were calculated beforehand in the DFT code, with the same PAW files. A threshold shift is the vacuum step of a blank, which is the same stack with a layer of HfO₂, less this stack's. The blank's layer has as many cations as this one. What HSE06 adds to the blank is taken from a blank with eight. No cell was tested for whether bonds still join the silica to the hafnia.", "check_against_measurements": "At this dose the method failed its check. With La, Al and Y, mean shifts from the blank were 0.37 V off, where predicting no shift gives 0.29, though the three came out in the measured order. From the stack with no layer, which wasn't the check's zero, they were 0.20 V off. The measured values were interpolated or scaled from other doses, and the other elements and quantities are unchecked at this one. No measured shift was compared for Sn. Measured with Ti alone, in other stacks: about +0.25 V for 1 nm of its oxide (Maeng et al., Applied Physics Letters 96, 082905, 2010).", "limits": "There is no silicon channel, gate metal or fixed charge, and the layer was put at the interface by hand. The potentials have no explicit long-range electrostatics. PET-MAD's energies favour large dipoles more than r²SCAN's do, so it probably exaggerates differences between layers. The slab's free faces can set its gap. The melt's height is fixed by an assumed volume for each oxide, which the added thickness mostly repeats.", "note": "This is one small glass. Its step scatters from glass to glass by 0.6 to 1.2 V, depending on the layer, so only the mean of many is a prediction. A state's shares are as the DFT code divides it among the atoms, and another division would give other shares.", "zero_of_the_shifts": "The blank only adds HfO₂ to HfO₂, which should shift nothing, yet its vacuum step lies 0.41 ± 0.05 V from that of the stack with no layer, for an unknown cause. So the zero of these shifts is unsure by about that much, and those from the blank were mostly more negative than the measured ones. This layer's mean shift is negative from the blank and positive from the stack with no layer, so the calculation doesn't show which way it moves a threshold.", "threshold_shift_of_all_cells_V": {"mean": -0.137, "standard_error": 0.065, "cells": 120, "mean_from_the_stack_with_no_layer": 0.294}, "r2SCAN": {"vacuum_step_hafnia_less_silica_eV": -1.192, "slab_gap_eV": 2.629, "highest_filled_state_shares": {"O": 0.95, "Si": 0.0, "Hf": 0.04, "Sn": 0.01, "Ti": 0.0}, "lowest_empty_state_shares": {"O": 0.52, "Si": 0.07, "Hf": 0.0, "Sn": 0.35, "Ti": 0.07}, "threshold_shift_V": -0.612, "largest_force_left_eV_per_angstrom": 0.08, "dopants": {"Sn": {"effective_coordination_number": 4.67, "oxygen_bond_angstrom": 2.005, "share_of_its_oxygens_on_Si": 0.41, "share_of_its_oxygens_on_Hf": 0.41}, "Ti": {"effective_coordination_number": 4.54, "oxygen_bond_angstrom": 1.893, "share_of_its_oxygens_on_Si": 0.23, "share_of_its_oxygens_on_Hf": 0.55}}, "Si_O_Si_bridges": 38, "oxygens_on_one_Si": 20, "O_O_bonds": 0}, "structure_from_the_learned_potentials": {"cell_angstrom": [10.5, 10.5, 31.0], "elements": "O O Si O O O O O O Si Si O Si Si Si O O O Si O O O Si O O O Si Si O O Si O O O Si O Si O O Si O O O O O Si O Si O Si Si O O Si Si Si O O O O O Si O O O O Si Si O O O O Hf Hf O Hf O O Hf O Hf O O Hf Hf O Hf O Hf O O O O O O Hf O O O O O Hf O Hf O O Hf Hf O O Hf O O O O O O O O O Hf O O O O Hf O O Hf Hf Hf O O Hf O Hf Hf O O O O O Hf O O O O Sn Sn Sn Ti Ti Sn Ti O O O Sn Sn O O O O O O O O O Ti Ti O O O O O O O O Ti O", "tags": "100001000111110101000100000111101001000111011101100111001001000100101010111212121111222121222211111122111121212122212122121122121111222222221122111111111111111111111111111111111111", "positions_angstrom": [[5.372, 4.311, 10.448], [2.27, 1.735, 8.672], [4.449, 5.534, 6.474], [8.019, 7.15, 5.482], [8.524, 3.012, 6.706], [0.402, 5.153, 10.81], [5.318, 6.712, 5.733], [0.569, 9.319, 8.922], [6.514, 10.289, 7.972], [2.567, 0.689, 9.921], [4.358, 6.728, 13.495], [6.088, 9.136, 10.232], [9.006, 10.1, 18.15], [9.726, 1.154, 14.52], [6.81, 8.898, 8.789], [9.998, 5.311, 13.757], [5.598, 1.404, 6.109], [8.382, 8.921, 9.366], [6.651, 0.181, 6.374], [6.735, 7.722, 7.68], [9.37, 0.597, 8.125], [3.878, 1.743, 13.741], [8.494, 4.187, 7.819], [1.124, 5.967, 8.597], [9.398, 8.479, 7.173], [2.342, 7.92, 7.451], [1.857, 1.486, 7.084], [9.859, 3.952, 10.485], [3.543, 1.334, 11.005], [4.617, 6.336, 11.931], [8.508, 5.069, 13.002], [7.057, 4.287, 8.519], [1.908, 4.717, 14.677], [2.818, 5.676, 6.38], [5.484, 4.293, 8.864], [8.304, 1.552, 15.175], [4.62, 2.615, 6.607], [8.17, 0.663, 5.937], [8.886, 5.684, 7.403], [6.799, 10.042, 11.449], [9.302, 4.165, 16.108], [4.418, 10.185, 19.591], [1.88, 10.378, 6.852], [5.472, 7.863, 13.781], [0.016, 2.567, 11.004], [1.615, 5.965, 10.124], [4.791, 5.529, 8.07], [4.16, 4.907, 11.326], [3.378, 9.843, 12.719], [1.972, 9.331, 8.086], [1.638, 6.504, 7.131], [8.642, 4.41, 11.484], [10.462, 2.535, 13.984], [7.095, 7.84, 13.558], [9.27, 1.555, 6.802], [6.573, 7.714, 6.06], [1.892, 7.471, 10.615], [0.367, 1.914, 6.525], [4.869, 4.063, 5.874], [5.683, 0.468, 12.163], [4.868, 2.918, 8.208], [9.285, 6.987, 6.52], [3.149, 9.836, 9.078], [4.558, 5.534, 14.54], [9.59, 3.572, 8.847], [6.321, 9.27, 5.587], [4.112, 0.783, 12.476], [9.541, 9.507, 8.429], [8.447, 0.016, 19.666], [3.066, 2.214, 6.287], [2.945, 5.078, 10.28], [0.346, 6.641, 6.129], [3.097, 1.401, 20.158], [8.496, 4.276, 21.422], [0.358, 5.662, 17.73], [3.134, 0.668, 23.981], [4.797, 7.511, 20.26], [8.384, 9.76, 23.502], [4.83, 9.285, 21.4], [6.633, 7.354, 25.516], [10.234, 1.675, 20.11], [10.338, 3.047, 21.57], [10.163, 5.484, 21.887], [6.664, 1.652, 20.117], [10.134, 5.915, 23.992], [3.13, 4.541, 25.466], [8.387, 3.251, 25.089], [7.191, 4.464, 17.306], [4.885, 8.502, 25.086], [1.159, 7.848, 19.842], [1.385, 7.032, 23.7], [4.882, 1.786, 23.696], [4.884, 7.034, 23.698], [3.132, 9.792, 25.449], [8.397, 2.551, 20.213], [8.382, 9.487, 21.489], [9.74, 8.68, 18.073], [1.331, 0.232, 20.088], [4.774, 2.54, 19.88], [7.778, 10.185, 17.152], [10.132, 7.354, 25.515], [3.134, 5.915, 23.992], [1.778, 9.553, 17.099], [1.412, 4.284, 21.444], [2.952, 0.985, 17.925], [3.4, 0.406, 21.866], [6.633, 5.918, 23.989], [3.779, 3.687, 14.464], [10.138, 2.101, 25.509], [1.559, 2.714, 19.559], [8.384, 8.505, 25.087], [6.555, 3.086, 21.621], [8.389, 4.51, 23.509], [1.388, 1.785, 23.69], [1.379, 9.757, 23.502], [6.522, 0.285, 21.712], [6.636, 9.797, 25.458], [9.874, 8.308, 21.62], [4.889, 9.758, 23.503], [10.139, 4.544, 25.467], [1.093, 9.254, 21.42], [3.134, 2.098, 25.516], [6.686, 5.604, 21.81], [10.016, 0.423, 21.827], [4.88, 4.508, 23.51], [4.883, 3.251, 25.091], [6.846, 8.298, 21.126], [6.634, 4.544, 25.46], [4.85, 4.107, 21.39], [6.595, 6.618, 19.93], [0.958, 7.737, 17.738], [5.295, 5.008, 19.534], [8.382, 7.034, 23.698], [10.136, 0.666, 23.982], [6.634, 2.104, 25.512], [1.384, 8.501, 25.087], [6.634, 0.668, 23.984], [3.136, 7.352, 25.518], [10.133, 9.795, 25.457], [8.385, 1.785, 23.696], [0.825, 7.251, 15.724], [1.182, 2.832, 16.552], [1.387, 3.25, 25.088], [1.384, 4.506, 23.507], [0.379, 7.972, 13.048], [3.758, 3.959, 12.531], [3.057, 7.755, 18.212], [1.95, 8.693, 12.143], [2.926, 6.934, 20.188], [9.872, 0.812, 11.418], [0.326, 3.841, 15.119], [1.22, 0.886, 17.021], [5.317, 3.645, 17.912], [9.135, 4.796, 17.992], [6.896, 7.405, 18.136], [7.565, 4.076, 13.846], [3.061, 3.054, 21.599], [6.7, 8.635, 16.662], [7.424, 3.287, 15.642], [1.964, 5.21, 19.674], [5.362, 3.217, 15.813], [7.745, 6.503, 12.916], [2.788, 7.248, 13.511], [4.876, 9.373, 16.701], [8.001, 0.538, 10.903], [0.328, 0.473, 15.496], [6.495, 2.047, 18.151], [10.141, 0.816, 18.052], [3.576, 9.598, 17.892], [0.968, 6.612, 14.137], [3.322, 4.048, 17.609], [7.66, 8.081, 15.061], [1.274, 0.078, 10.96], [7.435, 9.037, 12.534], [3.196, 5.643, 21.83], [10.025, 3.47, 18.631], [8.329, 5.391, 19.658], [9.678, 0.187, 13.227], [1.597, 4.078, 18.181], [2.953, 8.41, 21.654]]}, "structure_after_r2SCAN": {"cell_angstrom": [10.5, 10.5, 31.0], "elements": "O O Si O O O O O O Si Si O Si Si Si O O O Si O O O Si O O O Si Si O O Si O O O Si O Si O O Si O O O O O Si O Si O Si Si O O Si Si Si O O O O O Si O O O O Si Si O O O O Hf Hf O Hf O O Hf O Hf O O Hf Hf O Hf O Hf O O O O O O Hf O O O O O Hf O Hf O O Hf Hf O O Hf O O O O O O O O O Hf O O O O Hf O O Hf Hf Hf O O Hf O Hf Hf O O O O O Hf O O O O Sn Sn Sn Ti Ti Sn Ti O O O Sn Sn O O O O O O O O O Ti Ti O O O O O O O O Ti O", "tags": "100001000111110101000100000111101001000111011101100111001001000100101010111212121111222121222211111122111121212122212122121122121111222222221122111111111111111111111111111111111111", "positions_angstrom": [[5.379, 4.28, 10.442], [2.27, 1.735, 8.672], [4.449, 5.534, 6.474], [8.019, 7.15, 5.482], [8.524, 3.012, 6.706], [0.396, 5.12, 10.806], [5.318, 6.712, 5.733], [0.569, 9.319, 8.922], [6.514, 10.289, 7.972], [2.579, 0.677, 9.921], [4.364, 6.587, 13.529], [6.08, 9.103, 10.224], [9.057, 9.707, 17.995], [9.786, 0.856, 14.396], [6.81, 8.898, 8.789], [9.978, 5.082, 13.667], [5.598, 1.404, 6.109], [8.382, 8.921, 9.363], [6.651, 0.181, 6.374], [6.735, 7.722, 7.68], [9.37, 0.597, 8.125], [3.818, 1.587, 13.736], [8.494, 4.187, 7.819], [1.124, 5.967, 8.597], [9.398, 8.479, 7.173], [2.342, 7.92, 7.451], [1.857, 1.486, 7.084], [9.889, 3.891, 10.46], [3.6, 1.272, 10.993], [4.598, 6.218, 11.96], [8.486, 4.891, 12.931], [7.057, 4.287, 8.519], [1.898, 4.524, 14.575], [2.818, 5.676, 6.38], [5.484, 4.293, 8.864], [8.354, 1.249, 15.031], [4.62, 2.615, 6.607], [8.17, 0.663, 5.937], [8.886, 5.684, 7.403], [6.812, 9.97, 11.458], [9.336, 3.841, 15.971], [4.438, 9.734, 19.421], [1.88, 10.378, 6.852], [5.521, 7.687, 13.809], [0.071, 2.504, 10.938], [1.629, 5.905, 10.118], [4.791, 5.529, 8.07], [4.149, 4.797, 11.34], [3.413, 9.708, 12.655], [1.972, 9.331, 8.086], [1.638, 6.504, 7.131], [8.632, 4.251, 11.422], [10.5, 2.252, 13.858], [7.132, 7.655, 13.47], [9.27, 1.555, 6.802], [6.573, 7.714, 6.06], [1.97, 7.402, 10.597], [0.367, 1.914, 6.525], [4.869, 4.063, 5.874], [5.704, 0.377, 12.207], [4.868, 2.918, 8.208], [9.285, 6.987, 6.52], [3.149, 9.836, 9.078], [4.55, 5.375, 14.562], [9.59, 3.572, 8.847], [6.321, 9.27, 5.587], [4.12, 0.672, 12.455], [9.541, 9.507, 8.429], [8.496, -0.403, 19.51], [3.066, 2.214, 6.287], [2.922, 4.969, 10.299], [0.346, 6.641, 6.129], [3.135, 0.954, 20.002], [8.544, 3.818, 21.247], [0.477, 5.245, 17.55], [3.181, 0.161, 23.809], [4.847, 7.048, 20.112], [8.43, 9.252, 23.33], [4.877, 8.824, 21.229], [6.679, 6.848, 25.344], [10.276, 1.218, 19.961], [10.387, 2.568, 21.411], [10.218, 5.007, 21.704], [6.719, 1.202, 19.951], [10.18, 5.408, 23.82], [3.176, 4.034, 25.294], [8.434, 2.744, 24.917], [7.274, 4.025, 17.241], [4.932, 7.995, 24.915], [1.202, 7.366, 19.694], [1.432, 6.524, 23.528], [4.929, 1.279, 23.524], [4.931, 6.527, 23.526], [3.178, 9.285, 25.277], [8.447, 2.126, 20.005], [8.441, 9.017, 21.316], [9.788, 8.286, 17.963], [1.382, -0.229, 19.901], [4.802, 2.104, 19.725], [7.832, 9.803, 16.996], [10.179, 6.847, 25.343], [3.181, 5.408, 23.821], [1.801, 9.173, 16.953], [1.454, 3.818, 21.272], [3.014, 0.596, 17.755], [3.436, -0.075, 21.694], [6.68, 5.411, 23.818], [3.786, 3.522, 14.468], [10.184, 1.594, 25.337], [1.604, 2.268, 19.374], [8.431, 7.998, 24.915], [6.596, 2.62, 21.436], [8.436, 4.003, 23.338], [1.435, 1.278, 23.518], [1.426, 9.25, 23.33], [6.565, -0.184, 21.536], [6.683, 9.29, 25.287], [9.927, 7.839, 21.444], [4.936, 9.251, 23.331], [10.185, 4.036, 25.295], [1.145, 8.794, 21.252], [3.181, 1.591, 25.344], [6.728, 5.136, 21.63], [10.074, -0.06, 21.651], [4.926, 4.0, 23.338], [4.93, 2.744, 24.919], [6.91, 7.843, 20.907], [6.681, 4.037, 25.289], [4.884, 3.646, 21.227], [6.645, 6.167, 19.749], [1.007, 7.355, 17.606], [5.322, 4.569, 19.362], [8.429, 6.527, 23.526], [10.182, 0.159, 23.811], [6.68, 1.597, 25.34], [1.431, 7.994, 24.915], [6.68, 0.162, 23.812], [3.183, 6.844, 25.346], [10.18, 9.288, 25.286], [8.432, 1.278, 23.524], [0.704, 6.958, 15.604], [1.224, 2.484, 16.369], [1.433, 2.743, 24.916], [1.431, 3.999, 23.335], [0.387, 7.761, 12.952], [3.792, 3.816, 12.531], [3.098, 7.374, 18.053], [1.97, 8.565, 12.159], [2.983, 6.48, 20.021], [9.908, 0.759, 11.353], [0.375, 3.557, 15.01], [1.283, 0.506, 16.88], [5.353, 3.203, 17.774], [9.195, 4.426, 17.858], [6.916, 6.969, 17.942], [7.547, 3.89, 13.769], [3.091, 2.579, 21.449], [6.749, 8.256, 16.517], [7.476, 2.977, 15.502], [2.086, 4.741, 19.503], [5.439, 2.939, 15.674], [7.73, 6.321, 12.782], [2.799, 7.124, 13.54], [4.933, 8.994, 16.541], [8.002, 0.495, 10.94], [0.383, 0.139, 15.346], [6.486, 1.582, 17.99], [10.181, 0.427, 17.884], [3.62, 9.205, 17.721], [0.935, 6.367, 14.023], [3.384, 3.639, 17.348], [7.79, 7.788, 14.948], [1.313, 0.063, 10.941], [7.429, 8.892, 12.485], [3.238, 5.169, 21.664], [10.105, 3.105, 18.479], [8.391, 4.979, 19.514], [9.76, -0.078, 13.078], [1.648, 3.67, 18.008], [3.003, 7.939, 21.483]]}, "run_times": ["melt and quench of 2 cells with the learned potential PET-MAD, 64 runs (180 atoms): 2,502 to 6,397 s each on 4 vCPUs (AMD EPYC, Intel Xeon).", "r²SCAN relaxation, 127 runs (180 atoms): 124 to 801 s each on 16 vCPUs (AMD EPYC, Intel Xeon).", "HSE06 single point, 4 runs (180 atoms): 538 to 1,555 s each on 16 vCPUs (AMD EPYC, Intel Xeon)."]}